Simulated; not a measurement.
{"formula": "C22H42Si2", "space_group": "P-1", "property": "refractive index and optical absorption", "method": {"name": "r²SCAN+rVV10 by independent particles, moved to HSE06's gap, without excitons, local fields, phonons or spin–orbit coupling", "program": "dft", "known_error": "In our tests on three crystals of molecules or rare-gas atoms the refractive index was 6 to 9% too high, partly because their relaxed cells are denser than the measured ones."}, "notes": ["Local fields, which are strong in a molecule or a molecular ion, would lower the index most along its bonds, and can halve the birefringence.", "The onsets rest on HSE06's gap, which is too narrow in such crystals, and leave out excitons, which lower a real edge and so take back much of that error, or reverse it. In our two tests, that gap lay 0.3 and 0.4 eV above the measured edge of absorption.", "Coordinates of k are in the reciprocal axes of the conventional cell.", "The remaining notes are on the crystal's structure and ground state.", "In a crystal of molecules, the gap in r²SCAN+rVV10 was typically 35 to 45% narrower than by G₀W₀ in our tests."], "values": {"refractive_index_at_long_wavelengths": 1.68, "electronic_permittivity": 2.82, "refractive_index_at_589_nm": 1.72, "refractive_index_at_589_nm_by_polarisation": {"at 41° from c": 1.61, "at 32° from a": 1.61, "at 47° from b": 1.91}, "birefringence_at_long_wavelengths": 0.253, "birefringence_at_589_nm": 0.306, "abbe_number": 25, "onset_of_direct_absorption_at_1_per_μm_eV": 4.6, "onset_above_band_gap_eV": 0.0, "onset_of_direct_absorption_at_10_per_μm_eV": 4.74, "direct_absorption_at_589_nm_per_μm": 0, "efficiency_of_an_ideal_solar_cell_0.5_μm_thick_by_direct_absorption_percent": 0.0}, "structure": {"cell": {"a": 6.917, "b": 7.878, "c": 10.346, "alpha": 90.77, "beta": 83.16, "gamma": 80.17}, "sites": [["Si", "2i", 0.2508, 0.2206, 0.2304], ["C", "2i", 0.0149, 0.7299, 0.8038], ["C", "2i", 0.0283, 0.7551, 0.9492], ["C", "2i", 0.1134, 0.5477, 0.7549], ["C", "2i", 0.1269, 0.2049, 0.4999], ["C", "2i", 0.2404, 0.8598, 0.2427], ["C", "2i", 0.2635, 0.2913, 0.4042], ["C", "2i", 0.3617, 0.9895, 0.1801], ["C", "2i", 0.3831, 0.3567, 0.1213], ["C", "2i", 0.4201, 0.0609, 0.8004], ["C", "2i", 0.458, 0.4489, 0.0428], ["C", "2i", 0.4713, 0.2716, 0.4453], ["H", "2i", -0.0245, 0.2237, 0.4753], ["H", "2i", 0.027, 0.4517, 0.7941], ["H", "2i", 0.0485, 0.1185, 0.0122], ["H", "2i", 0.0387, 0.3415, -0.0048], ["H", "2i", 0.0928, 0.8228, 0.75], ["H", "2i", 0.0854, 0.8885, 0.2256], ["H", "2i", 0.1291, 0.5344, 0.6487], ["H", "2i", 0.121, 0.2564, 0.5991], ["H", "2i", 0.1822, 0.7412, 0.9682], ["H", "2i", 0.1789, 0.0659, 0.5015], ["H", "2i", 0.203, 0.4302, 0.4067], ["H", "2i", 0.2611, 0.5145, 0.7853], ["H", "2i", 0.2443, 0.8577, 0.3479], ["H", "2i", 0.3005, 0.7293, 0.2034], ["H", "2i", 0.3532, 0.9844, 0.0747], ["H", "2i", 0.3315, 0.967, 0.8402], ["H", "2i", 0.3573, 0.1863, 0.8482], ["H", "2i", 0.4027, 0.0719, 0.6971], ["H", "2i", 0.4284, 0.6709, 0.6236], ["H", "2i", 0.4671, 0.3336, 0.5413], ["H", "2i", 0.4644, 0.8641, 0.5476]], "relaxed_in": "r²SCAN+rVV10", "starting_structure": "a measured one from the Crystallography Open Database"}, "ground_state": {"method": "r²SCAN+rVV10", "program": "dft", "energy_above_hull_meV_per_atom": 116, "magnetic_order": "none"}, "notes_on_the_results": {"notes": ["Every transition is moved up by 0.88 eV, which makes the least direct gap 4.60 eV, as in HSE06. That is also its band gap.", "The transition across r²SCAN+rVV10's least direct gap, at the zone-boundary point k = (0.5, 0.5, 0), is weak: its Kane energy 2|p|²/m is 0.80 eV, as a mean over polarisations. The first transition at that point whose mean Kane energy is 1 eV or more lies 0.16 eV higher.", "Some polarisation reaches 1 per μm at 4.60 eV, and at 4.81 eV all of them do, a spread of 0.21 eV. The first polarisation lies at 42° from b and the last at 34° from c, 80° apart.", "Up to 12 eV, the mean ε₂, smoothed by 0.1 eV, has peaks of 6.3 at 4.9 eV and 1.7 at 5.8 eV.", "The remaining notes are on the crystal's structure and ground state.", "Its volume ends 6% smaller than in the measured structure from which it began. The calculation leaves out thermal and zero-point expansion."]}, "run_times": {"this_property": ["HSE06 single point with band energies (66 atoms, 12 k-points, bands at 6 k-points): 17 s on 16 vCPUs (AMD EPYC).", "r²SCAN+rVV10 single point with independent-particle optics (66 atoms, 36 k-points, 18-point k-mesh for the optics, 213 bands, k·p interpolation between the k-points): 39 s on 16 vCPUs (Intel Xeon).", "r²SCAN+rVV10 single point with independent-particle optics (66 atoms, 36 k-points, 1 k-point for the optics, 95 empty bands): 34 s on 16 vCPUs (AMD EPYC).", "Together these used 24 vCPU-minutes."]}}